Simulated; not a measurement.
{"formula": "Ti(TeO3)2", "space_group": "P2_1/c", "property": "large polarons", "method": {"name": "r²SCAN, by Fröhlich's model and Feynman's solution of it, from the band masses, the Born charges and the vibrations at Γ", "program": "dft", "known_error": "In our tests on six simple semiconductors and halides, the electrons' coupling lay within 20% of the value that follows from measurements in five (listed by Devreese, arXiv:cond-mat/0004497) and was half of it in CuCl (whose measured phonon we took from memory), and holes, edges of d or f bands and compounds of Pb, Bi or Po weren't tested."}, "notes": ["Spin–orbit coupling is left out. Where an edge is made of the levels of Te, other than s levels, it can change that carrier's mass severalfold, and the other values change with the mass.", "Masses are in electron masses, at the polar phonons' energy from each band edge, and α is the Fröhlich coupling. The model leaves out short-range forces, which can trap a carrier whatever its α.", "Here k is in the reciprocal vectors of the cell that is given.", "The remaining notes are on the crystal's structure and ground state.", "The gap in r²SCAN is typically 20 to 30% too narrow, by our tests."], "values": {"electron_frohlich_coupling": 2.82, "electron_polaron_binding_meV": 172, "electron_polaron_mass_m_e": 1.7, "hole_frohlich_coupling": 4.96, "hole_polaron_binding_meV": 315, "hole_polaron_mass_m_e": null, "mean_longitudinal_polar_phonon_meV": 59}, "structure": {"cell": {"a": 4.878, "b": 8.441, "c": 7.135, "beta": 110.01}, "sites": [["Ti", "2a", 0, 0, 0], ["Te", "4e", 0.3959, 0.1486, 0.6835], ["O", "4e", 0.1092, 0.0655, 0.7733], ["O", "4e", 0.2851, 0.1379, 0.1847], ["O", "4e", 0.2999, 0.668, 0.5708]], "relaxed_in": "r²SCAN", "starting_structure": "a guess, made by putting other elements into another crystal's structure, and relaxing or resizing it with learned potentials"}, "ground_state": {"method": "r²SCAN", "program": "dft", "energy_above_hull_meV_per_atom": 25, "magnetic_order": "none"}, "notes_on_the_results": {"notes": ["ε∞ is 4.58 and ε₀ is 24.7, and 1/ε∞ − 1/ε₀, as a mean over directions, is 0.178. The longitudinal polar modes that screen most lie between 16 and 106 meV. One mean stands for them only roughly.", "Electrons, at Γ: the conductivity mass is 0.96, and α uses ⟨√m⟩² = 0.92. Summed over the polar modes, α is 2.82, and with a mean phonon of 59 meV the length √(ħ/2mω) is 8.4 Å. The polaron is bound by 172 meV, and its mass is 1.7. Another valley at a point near k = (0.5, 0.5, −0.5), 0.11 eV further from the gap, is left out.", "Holes, at a point near k = (0.03, 0, 0.38): the conductivity mass is 2.7, and α uses ⟨√m⟩² = 2.9. Summed over the polar modes, α is 4.96, and with a mean phonon of 59 meV the length √(ħ/2mω) is 4.7 Å. The polaron is bound by 315 meV, and its mass is 12. With the band's anisotropy, the coupling adds to the polaron's mass, to first order, as α = 5.51 would in a round band. By direction and band, the masses run from about 1.8 to 7.4 or more, so one mass stands for them only roughly. The polaron's mass counts as no value, since at so strong a coupling it rises steeply with any error in α, and the carrier may trap itself. Another valley at a point near k = (0.4, 0, −0.6), 0.06 eV further from the gap, is left out.", "Each band within 0.12 eV of an edge is calculated out to 0.4 Å⁻¹ from it, and interpolated smoothly between the calculated directions. The conductivity mass is from the carriers' mean squared speed in those bands, by Boltzmann's weights. Their kT is set to two fifths of the phonons' energy, so that a parabolic band's current would be carried at that energy.", "For the coupling and the range of masses, a band is taken as a parabola in each direction, which understates α and the polaron's mass where it flattens further out. Where it doesn't reach the phonons' energy, the parabola is fitted where it comes nearest to that, and is rough. In the coupling, a split-off band counts by its Boltzmann factor at 300 K, or is left out if it's over 0.04 eV away and flat in some direction. A polaron's mass is the conductivity mass times the factor that Feynman's whole solution gives for the ellipsoid that best fits its band."]}, "run_times": {"this_property": ["r²SCAN DFPT Γ-point phonons, permittivity and Born charges with their ground state (18 atoms, 40 k-points, further k-points of its own for the field's response): 46 s on 16 vCPUs (AMD EPYC).", "r²SCAN DFPT Γ-point phonons with their ground state (18 atoms, 144 k-points): 81 s on 16 vCPUs (AMD EPYC).", "r²SCAN single point with band energies, 2 runs (18 atoms, 40 k-points): 13 s (bands at 105 k-points) and 21 s (bands at 197 k-points) on 16 vCPUs (AMD EPYC).", "r²SCAN single point with band energies, 7 runs (18 atoms, 40 k-points): from 9 s (bands at 1 k-point) to 18 s (bands at 24 k-points) on 4 vCPUs (AMD EPYC), summing to 98 s.", "Together these used 49 vCPU-minutes."]}}